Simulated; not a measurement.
{"material": "Pb(001) on TiSi(110) (FeB structure)", "family": "metal films on silicides and a germanide", "design": {"metal": "Pb(001)", "substrate": "TiSi(110)"}, "interface": "Pb(001) on TiSi(110) (FeB structure)", "metal_structure": "fcc", "model": "A clean film on a clean face, at 0 K. It is strained to a common cell with at least six of its atoms to a layer, and never to a smaller one or a multiple of that, even where the two lattices match, so it usually meets the face at many different sites. The work of adhesion is the work to part them, or twice the metal's surface energy if that is less. The contact angle follows from it by the Young–Dupré equation.", "method": "r²SCAN+rVV10 with PAW at 450 eV, in the DFT code. The learned potential PET-MAD searched for the face's reconstruction and the film's placing, and DFT relaxed the lowest that it found, with the ceramic's lower half held and the film's outer layers rigid. There is no dipole correction. Each material's crystal and surface energy, and an insulator's band edges, were calculated once beforehand, and aren't among this design's timed runs.", "check_against_measurements": {"summary": "No measurement of wetting was found for these crystals, so the values are unchecked. On insulating oxides and halides, the same method's changes were 0.73 J/m² off, against 0.84 for predicting none.", "properties": {}}, "work_of_adhesion_J_per_m2": 0.93, "work_to_part_J_per_m2": 1.2, "work_to_part_before_sides_relax_J_per_m2": 1.66, "work_to_part_by_PET_MAD_J_per_m2": 0.98, "given_back_as_sides_relax_J_per_m2": {"film": 0.41, "ceramic": 0.04}, "contact_angle_degrees": 0, "metal_surface_energy_J_per_m2": 0.47, "ceramic_surface_energy_mean_of_both_faces_J_per_m2": 2.13, "first_layer_above_highest_ceramic_atom_angstrom": 2.05, "first_layer_to_nearest_ceramic_atom": {"Pb–Ti": {"least_angstrom": 2.9, "mean_angstrom": 3.09, "film_atoms": 6, "film_atoms_near_the_least": 5, "near_means_within_angstrom": 0.35}, "Pb–Si": {"least_angstrom": 2.9, "mean_angstrom": 3.03, "film_atoms": 6, "film_atoms_near_the_least": 6, "near_means_within_angstrom": 0.35}}, "in_the_top_angstrom_of_a_cell_of_the_bare_face": "2 Ti and 2 Si", "area_angstrom2": 74.1, "film_principal_strains": [0.0056, 0.0006], "angle_as_laid_between_film_shortest_in_plane_bond_and_face_shortest_repeat_degrees": 44.9, "k_mesh": [5, 2, 1], "crystals": ["TiSi is indexed in Pnma, with a = 6.490 Å, b = 3.627 Å, c = 4.982 Å, as DFT relaxed it. It started from the Materials Project's entry mp-7092, which PET-MAD relaxed first."], "structure_relaxed_by_PET_MAD": {"cell_angstrom": [[0.0, 4.982, 0.0], [-14.871, 0.0, 0.0], [0.0, 0.0, 29.455]], "elements": ["Ti", "Ti", "Si", "Si", "Si", "Si", "Ti", "Ti", "Ti", "Ti", "Si", "Si", "Si", "Si", "Ti", "Ti", "Ti", "Ti", "Si", "Si", "Si", "Si", "Ti", "Ti", "Ti", "Ti", "Si", "Si", "Si", "Si", "Ti", "Ti", "Ti", "Ti", "Si", "Si", "Si", "Si", "Ti", "Ti", "Ti", "Ti", "Si", "Si", "Si", "Si", "Ti", "Ti", "Pb", "Pb", "Pb", "Pb", "Pb", "Pb", "Pb", "Pb", "Pb", "Pb", "Pb", "Pb", "Pb", "Pb", "Pb", "Pb", "Pb", "Pb", "Pb", "Pb", "Pb", "Pb", "Pb", "Pb"], "positions_angstrom": [[-4.183, 0.537, 5.5], [-11.619, 0.537, 5.5], [-3.343, 3.033, 5.557], [-10.778, 3.033, 5.557], [-6.635, 0.743, 5.789], [-14.07, 0.743, 5.789], [-5.826, 3.125, 6.436], [-13.261, 3.125, 6.436], [-1.314, 1.878, 6.877], [-8.749, 1.878, 6.877], [-0.588, 4.31, 7.066], [-8.023, 4.31, 7.066], [-3.753, 1.825, 7.554], [-11.188, 1.825, 7.554], [-3.01, 4.371, 7.901], [-10.446, 4.371, 7.901], [-5.887, 0.645, 8.375], [-13.323, 0.645, 8.375], [-5.128, 3.234, 8.849], [-12.563, 3.234, 8.849], [-0.9, 0.722, 9.093], [-8.335, 0.722, 9.093], [-0.153, 3.131, 9.51], [-7.588, 3.131, 9.51], [-3.014, 1.863, 10.023], [-10.446, 1.867, 10.012], [-2.286, 4.3, 10.39], [-9.709, 4.287, 10.402], [-5.478, 1.755, 10.671], [-12.909, 1.75, 10.671], [-4.713, 4.345, 11.134], [-12.141, 4.341, 11.136], [-0.17, 0.627, 11.577], [-7.606, 0.641, 11.566], [-6.863, 3.19, 11.966], [-14.289, 3.178, 11.966], [-2.57, 0.696, 12.415], [-10.049, 0.711, 12.346], [-1.864, 3.131, 12.593], [-9.302, 3.151, 12.678], [-4.764, 1.852, 13.104], [-12.233, 1.845, 13.123], [-3.962, 4.247, 13.7], [-11.442, 4.258, 13.698], [-7.241, 1.911, 13.953], [-14.769, 1.852, 13.924], [-6.437, 4.42, 14.096], [-13.912, 4.367, 14.115], [-7.168, 3.363, 16.732], [-4.73, 5.769, 16.281], [-12.29, 2.944, 16.331], [-9.455, 5.604, 15.35], [-16.929, 3.093, 15.678], [-14.693, 5.426, 16.716], [-7.361, 5.782, 18.935], [-4.715, 3.146, 18.9], [-12.125, 5.6, 18.881], [-9.823, 3.194, 18.609], [-17.277, 5.576, 18.681], [-14.732, 3.0, 18.945], [-7.286, 3.147, 21.478], [-4.808, 5.638, 21.478], [-12.243, 3.147, 21.478], [-9.765, 5.638, 21.478], [-17.2, 3.147, 21.478], [-14.722, 5.638, 21.478], [-7.286, 5.638, 23.954], [-4.808, 3.147, 23.954], [-12.243, 5.638, 23.954], [-9.765, 3.147, 23.954], [-17.2, 5.638, 23.954], [-14.722, 3.147, 23.954]]}, "structure_relaxed_by_DFT": {"cell_angstrom": [[0.0, 4.982, 0.0], [-14.871, 0.0, 0.0], [0.0, 0.0, 29.455]], "elements": ["Ti", "Ti", "Si", "Si", "Si", "Si", "Ti", "Ti", "Ti", "Ti", "Si", "Si", "Si", "Si", "Ti", "Ti", "Ti", "Ti", "Si", "Si", "Si", "Si", "Ti", "Ti", "Ti", "Ti", "Si", "Si", "Si", "Si", "Ti", "Ti", "Ti", "Ti", "Si", "Si", "Si", "Si", "Ti", "Ti", "Ti", "Ti", "Si", "Si", "Si", "Si", "Ti", "Ti", "Pb", "Pb", "Pb", "Pb", "Pb", "Pb", "Pb", "Pb", "Pb", "Pb", "Pb", "Pb", "Pb", "Pb", "Pb", "Pb", "Pb", "Pb", "Pb", "Pb", "Pb", "Pb", "Pb", "Pb"], "positions_angstrom": [[-4.183, 0.537, 5.5], [-11.619, 0.537, 5.5], [-3.343, 3.033, 5.557], [-10.778, 3.033, 5.557], [-6.635, 0.743, 5.789], [-14.07, 0.743, 5.789], [-5.826, 3.125, 6.436], [-13.261, 3.125, 6.436], [-1.314, 1.878, 6.877], [-8.749, 1.878, 6.877], [-0.588, 4.31, 7.066], [-8.023, 4.31, 7.066], [-3.753, 1.825, 7.554], [-11.188, 1.825, 7.554], [-3.01, 4.371, 7.901], [-10.446, 4.371, 7.901], [-5.887, 0.645, 8.375], [-13.323, 0.645, 8.375], [-5.128, 3.234, 8.849], [-12.563, 3.234, 8.849], [-0.9, 0.722, 9.093], [-8.335, 0.722, 9.093], [-0.153, 3.131, 9.51], [-7.588, 3.131, 9.51], [-3.014, 1.866, 10.017], [-10.451, 1.869, 10.002], [-2.287, 4.306, 10.396], [-9.709, 4.288, 10.398], [-5.489, 1.76, 10.671], [-12.918, 1.752, 10.671], [-4.733, 4.345, 11.126], [-12.155, 4.338, 11.134], [-0.174, 0.612, 11.575], [-7.616, 0.63, 11.573], [-6.872, 3.18, 11.961], [-14.299, 3.162, 11.953], [-2.584, 0.69, 12.423], [-10.063, 0.711, 12.336], [-1.874, 3.118, 12.567], [-9.32, 3.145, 12.652], [-4.801, 1.842, 13.116], [-12.249, 1.843, 13.129], [-3.975, 4.231, 13.681], [-11.442, 4.247, 13.686], [-7.287, 1.912, 13.926], [-14.783, 1.833, 13.9], [-6.462, 4.416, 14.1], [-13.924, 4.341, 14.104], [-7.211, 3.332, 16.688], [-4.744, 5.706, 16.283], [-12.347, 2.991, 16.334], [-9.524, 5.652, 15.351], [-17.032, 3.039, 15.623], [-14.778, 5.429, 16.669], [-7.343, 5.738, 18.905], [-4.772, 3.148, 18.84], [-12.177, 5.618, 18.803], [-9.858, 3.213, 18.553], [-17.31, 5.559, 18.715], [-14.775, 3.023, 18.906], [-7.269, 3.138, 21.331], [-4.79, 5.629, 21.331], [-12.226, 3.138, 21.331], [-9.747, 5.629, 21.331], [-17.182, 3.138, 21.331], [-14.704, 5.629, 21.331], [-7.269, 5.629, 23.808], [-4.79, 3.138, 23.808], [-12.226, 5.629, 23.808], [-9.747, 3.138, 23.808], [-17.182, 5.629, 23.808], [-14.704, 3.138, 23.808]]}, "work_of_adhesion_is_capped": "The calculated work to part is larger than the metal's own work of cohesion, so the work of adhesion is the latter. The work to part is the interface's, and a margin of under about 0.1 J/m² doesn't settle which would break first.", "run_times": ["search of a film's placings with PET-MAD (72 atoms): 45 s on 16 vCPUs (AMD EPYC).", "r²SCAN+rVV10 relaxation of a slab, 5 runs (24 to 72 atoms): 21 to 245 s each on 16 vCPUs (AMD EPYC, Intel Xeon)."]}